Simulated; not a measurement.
{"material": "amorphous Si₅₈La₄₂ oxide", "family": "optical oxide films and glasses", "design": {"base": "La", "second": "Si", "second_percent": 58, "third": null, "third_percent": 0, "fourth": null, "fourth_percent": 0}, "nominal_atomic_percent": {"La": 15.05, "O": 64.16, "Si": 20.79}, "method": "One cell of this glass, which learned potentials quenched from the melt and DFT then relaxed. One cell's values scatter about the glass's. Springs kept the hot anions from pairing. So fast a quench leaves more disorder than a real glass has, and the composition may really crystallise or unmix. VASP then calculated the cells in r²SCAN+rVV10 at one k-point, without spin. A cell counts as relaxed if no force is over 0.15 eV/Å. A learned potential proposes how the ions follow a strain or a field, and directions in which it slides are pinned. That can leave one cell's modulus a fifth too high. The moduli are Voigt's averages, an upper bound. Neighbours are counted within 1.32 times the cation's usual distance to its three nearest anions, and their means are over the cations. The mean bond length averages each kind of bond's median. The formation energy is from the elements' crystals and molecules, whose runs had their own cutoff and k-meshes, with no correction. The electrons' responses are plain r²SCAN's. The spectrum is of independent electrons on a finer mesh, with the empty bands raised by HSE06's shift. Tauc's line is fitted where α is 30,000 to 200,000 per cm, and no gap is given where it ends well below the cells' lowest transitions. The index is at 633 nm, from ε∞ in a finite field, with that spectrum's dispersion.", "check_against_measurements": {"summary": "Against measurements on dense films and bulk glasses of oxides and oxynitrides, this method's mean error, and its root-mean-square error in a change, were: density 1% low and 5% (45 cases); Young's modulus 18% low and 21% (29 cases); index 1% high and 3% (34 cases); dielectric constant κ 3% low and 37% (76 cases); Tauc gap 13% low and 23% (31 cases, and 1 with no value). Over amorphous materials of all sorts, they were 1% high and 2% for 50 bond lengths, and 1% high and 13% for 53 coordination numbers. No formation energy or thermal conductivity was compared.", "properties": {"density": {"bar": "met", "least_change_taken_as_resolved": "12%"}, "Young's modulus": {"bar": "missed, with an error in a change of 21% (23% among films), against a bar of 11% and 64% for predicting no change", "least_change_taken_as_resolved": "26%"}, "refractive index": {"bar": "missed, with an error in a change of 4.1% among films, against a bar of 3.5% and 19% for predicting no change", "least_change_taken_as_resolved": "7%"}, "dielectric constant κ": {"bar": "missed, with an error in a change of 37% (45% among films), against a bar of 15% and 90% for predicting no change", "least_change_taken_as_resolved": "57%"}, "Tauc gap": {"bar": "missed, with an error in a change of 23%, against a bar of 9% and 39% for predicting no change", "least_change_taken_as_resolved": "26%"}, "mean bond length": {"bar": "missed, with an error in a change of 2.7% among films, against a bar of 2% and 22% for predicting no change", "least_change_taken_as_resolved": "4%"}, "mean coordination number": {"bar": "missed, with an error in a change of 13% (15% among films), against a bar of 10% and 69% for predicting no change", "least_change_taken_as_resolved": "17%"}}}, "atoms_in_the_cell": {"La": 14, "O": 63, "Si": 21}, "density_g_per_cm3": 4.329, "youngs_modulus_gpa": 66.429, "mean_coordination": 5.371, "mean_bond_length_angstrom": 2.125, "formation_energy_ev_per_atom": -3.322, "static_dielectric_constant": 12.953, "refractive_index": 1.769, "tauc_gap_ev": 6.415, "bulk_modulus_gpa": 73.34, "shear_modulus_gpa": 24.621, "electronic_dielectric_constant": 3.074, "hse06_gap_between_levels_at_gamma_ev": 5.851, "failures": [], "structure_from_the_learned_potential": {"cubic_cell_side_angstrom": 11.117, "positions_angstrom": {"La": [[7.712, 5.827, 7.348], [6.95, 10.353, 2.608], [3.405, 4.485, 3.226], [1.986, 7.977, 5.129], [9.306, 8.174, 10.921], [2.969, 0.535, 3.539], [3.989, 4.766, 10.463], [6.385, 3.009, 1.699], [10.097, 5.762, 4.103], [3.107, 3.184, 6.798], [5.774, 8.858, 10.478], [2.41, 1.046, 10.101], [6.778, 1.817, 8.908], [5.348, 9.383, 6.201]], "O": [[3.936, 7.153, 9.899], [4.471, 9.163, 8.427], [2.169, 5.546, 0.856], [10.236, 9.242, 8.792], [9.215, 9.655, 6.504], [1.945, 2.614, 2.558], [5.803, 6.972, 6.503], [5.627, 1.908, 6.841], [8.329, 3.54, 8.457], [10.963, 4.172, 1.848], [3.729, 5.561, 5.359], [4.696, 1.952, 10.466], [4.085, 8.773, 4.184], [10.964, 4.843, 10.289], [8.729, 4.457, 0.5], [6.002, 4.729, 3.205], [5.013, 9.19, 1.728], [1.779, 8.45, 8.779], [4.34, 3.819, 1.33], [10.792, 9.605, 1.725], [7.362, 9.311, 4.756], [1.243, 6.685, 3.16], [5.278, 0.193, 4.726], [6.052, 7.362, 3.204], [6.463, 4.036, 10.424], [9.417, 2.711, 3.82], [1.05, 10.853, 7.957], [8.152, 4.45, 5.374], [10.101, 4.76, 7.107], [1.998, 11.011, 1.448], [1.266, 5.077, 8.268], [3.629, 6.956, 2.321], [9.91, 8.625, 4.097], [2.903, 9.912, 6.261], [7.68, 8.983, 0.896], [9.294, 2.296, 6.396], [10.756, 1.574, 1.854], [2.436, 3.32, 9.3], [10.298, 6.567, 1.037], [11.007, 2.802, 8.552], [9.69, 0.002, 3.595], [0.951, 2.732, 11.071], [3.233, 0.993, 7.897], [7.689, 8.841, 8.64], [6.603, 5.987, 0.972], [1.208, 4.201, 5.758], [8.09, 1.274, 2.023], [7.914, 6.346, 9.838], [4.366, 2.58, 4.581], [5.129, 0.9, 1.805], [6.534, 0.143, 10.781], [7.098, 2.075, 4.664], [8.325, 6.072, 2.94], [1.788, 8.286, 1.0], [8.457, 0.264, 8.432], [1.076, 9.937, 3.939], [0.759, 10.104, 10.503], [4.036, 10.59, 10.782], [1.983, 1.174, 5.683], [8.712, 7.142, 5.757], [3.322, 7.163, 7.24], [0.399, 6.668, 6.132], [4.733, 4.872, 7.747]], "Si": [[9.698, 3.246, 7.672], [8.735, 8.677, 5.299], [4.468, 6.072, 6.69], [0.696, 2.779, 1.557], [9.477, 1.43, 2.799], [5.596, 1.708, 5.243], [4.661, 8.1, 2.835], [7.465, 5.219, 10.885], [8.801, 9.872, 8.069], [8.435, 2.908, 5.13], [1.152, 9.765, 0.973], [0.853, 3.848, 9.458], [0.688, 9.615, 8.928], [5.069, 0.597, 0.189], [2.043, 6.858, 1.741], [2.298, 0.146, 6.884], [10.283, 5.034, 0.625], [3.365, 8.004, 8.658], [6.771, 6.027, 2.654], [10.707, 9.861, 3.365], [0.559, 5.222, 6.822]]}}, "structure_relaxed_by_dft": {"cubic_cell_side_angstrom": 11.076, "positions_angstrom": {"La": [[7.678, 5.829, 7.334], [6.885, 10.306, 2.644], [3.413, 4.453, 3.223], [2.088, 7.864, 5.06], [9.346, 8.232, 11.021], [2.972, 0.475, 3.539], [3.975, 4.701, 10.418], [6.422, 3.009, 1.673], [10.058, 5.747, 4.122], [3.045, 3.118, 6.789], [5.758, 8.791, 10.422], [2.393, 0.974, 10.041], [6.813, 1.806, 8.901], [5.386, 9.391, 6.282]], "O": [[3.922, 7.078, 9.892], [4.377, 9.118, 8.441], [2.188, 5.498, 0.88], [10.1, 9.112, 8.753], [9.298, 9.704, 6.425], [1.936, 2.6, 2.553], [5.766, 6.973, 6.524], [5.655, 1.77, 6.857], [8.329, 3.55, 8.428], [10.903, 4.143, 1.816], [3.711, 5.688, 5.252], [4.709, 1.956, 10.419], [4.117, 8.888, 4.147], [10.907, 4.783, 10.218], [8.669, 4.537, 0.491], [6.068, 4.696, 3.201], [4.986, 9.101, 1.654], [1.708, 8.343, 8.807], [4.374, 3.799, 1.344], [10.74, 9.581, 1.736], [7.343, 9.289, 4.783], [1.126, 6.616, 3.143], [5.269, 0.196, 4.686], [5.984, 7.33, 3.25], [6.429, 4.119, 10.346], [9.389, 2.726, 3.781], [0.983, 10.735, 7.916], [8.134, 4.456, 5.357], [10.101, 4.743, 7.07], [1.987, 10.974, 1.408], [1.308, 5.015, 8.243], [3.504, 6.972, 2.455], [9.871, 8.581, 4.067], [2.869, 9.805, 6.251], [7.646, 8.962, 0.935], [9.275, 2.286, 6.354], [10.706, 1.555, 1.8], [2.453, 3.246, 9.25], [10.373, 6.563, 0.991], [10.996, 2.745, 8.495], [9.707, 0.024, 3.634], [0.976, 2.715, 11.01], [3.161, 0.939, 7.845], [7.451, 8.946, 8.266], [6.532, 6.042, 0.982], [1.237, 4.218, 5.706], [8.062, 1.236, 2.033], [7.839, 6.476, 9.82], [4.351, 2.595, 4.646], [5.117, 0.897, 1.805], [6.527, 0.122, 10.741], [7.07, 2.089, 4.645], [8.327, 6.178, 2.895], [1.753, 8.238, 0.985], [8.527, 0.297, 8.443], [1.122, 9.856, 3.902], [0.661, 10.025, 10.461], [4.024, 10.553, 10.738], [1.919, 1.114, 5.637], [8.716, 7.143, 5.791], [3.268, 7.077, 7.258], [0.44, 6.681, 6.136], [4.702, 4.788, 7.622]], "Si": [[9.689, 3.228, 7.63], [8.738, 8.67, 5.297], [4.437, 6.053, 6.643], [0.697, 2.759, 1.542], [9.46, 1.416, 2.792], [5.589, 1.69, 5.248], [4.621, 8.093, 2.835], [7.403, 5.311, 10.844], [8.752, 9.872, 7.96], [8.414, 2.912, 5.099], [1.132, 9.725, 0.96], [0.867, 3.78, 9.432], [0.601, 9.505, 8.888], [5.064, 0.595, 0.186], [1.965, 6.812, 1.75], [2.224, 0.076, 6.837], [10.254, 5.027, 0.597], [3.302, 7.928, 8.665], [6.763, 6.046, 2.66], [10.691, 9.818, 3.383], [0.596, 5.224, 6.802]]}}, "run_times": ["melt and quench on the learned potential PET-MAD-S 1.6 (with VASP's single points, to correct its pressure), 6 runs (98 to 103 atoms): 3,628 to 8,494 s each on 4 vCPUs (AMD EPYC, Intel Xeon).", "r²SCAN+rVV10 relaxation in VASP, 6 runs (98 to 103 atoms): 491 to 2,047 s each on 16 vCPUs (AMD EPYC, Intel Xeon).", "r²SCAN response to a field in VASP, 4 runs (98 to 103 atoms): 1,846 to 2,740 s each on 16 vCPUs (AMD EPYC).", "r²SCAN response to a field in VASP (again, by damped steps, as the Born charges had missed their sum rule), 2 runs (103 atoms): 3,635 to 4,974 s each on 16 vCPUs (AMD EPYC).", "r²SCAN+rVV10 force constants in VASP, 4 runs (98 to 103 atoms): 708 to 1,184 s each on 16 vCPUs (AMD EPYC).", "r²SCAN+rVV10 elastic constants in VASP, 6 runs (98 to 103 atoms): 989 to 3,059 s each on 16 vCPUs (AMD EPYC, Intel Xeon).", "HSE06 levels in VASP, 4 runs (98 to 103 atoms): 315 to 421 s each on 16 vCPUs (AMD EPYC).", "r²SCAN optical spectrum in VASP, 4 runs (98 to 103 atoms): 647 to 1,356 s each on 16 vCPUs (AMD EPYC)."]}